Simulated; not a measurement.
{"formula": "UReB4", "space_group": "Pbam", "property": "electric field gradients and quadrupole couplings", "method": {"name": "r²SCAN", "program": "dft", "known_error": "In our tests on 74 crystals, none a known magnet or with a U, 83 quadrupole couplings lay typically 10% from the measured ones, but small ones can be far off, and in four salts with nearly degenerate d orbitals Fe's Mössbauer splittings were mostly 1.6 to 3 times too large."}, "notes": ["The gradients are for atoms at rest. Vzz is the tensor's principal value of largest size. A coupling is the size of eQVzz/h, for the isotope's tabulated quadrupole moment Q (Stone, IAEA, INDC(NDS)-0833, 2021). A site's number counts its element's sites in the structure's order. The gradients are calculated with harder PAW data than usual, which can change the gradients at elements other than Re by about a tenth.", "Spin–orbit coupling is left out, which can move the gradients at and beside U and Re. In our tests it moved some heavy elements' by next to nothing, and Bi's in Bi₂Se₃ by over half.", "The gradients are those of the magnetic state, whose order, uneven filling of the orbitals or slight distortion can give a site a gradient or an asymmetry that the structure's symmetry forbids. Where it makes a site's atoms differ, the largest is given. An NQR line leaves out the hyperfine field of that order, which would split it.", "The remaining notes are on the crystal's structure and ground state.", "A partly filled 5f shell has several states in r²SCAN, and a calculation can end in one that is up to 0.1 eV per atom above the lowest, with another gap and another ranking of the magnetic orders. In our tests, r²SCAN's volumes for metals with moments on uranium ran from 4% too small to 7% too large.", "DFT can miss strong correlation in the 5f bands of uranium, so the real states at the Fermi level may be quite different.", "r²SCAN can give a metal moments that are too large, or that the real one lacks, and can choose the wrong order."], "caution": "The crystal's structure or ground state is in some doubt; see the notes after the results.", "values": {"sites": {"U": {"Vzz_1e21_V_per_m2": null}, "Re": {"Vzz_1e21_V_per_m2": 5.12, "asymmetry": 0.72, "Vzz_axis": "along c", "isotope": "187Re", "quadrupole_coupling_size_MHz": 240, "highest_NQR_line_MHz": 66.6}, "B1": {"Vzz_1e21_V_per_m2": -0.52, "asymmetry": 0.22, "isotope": "11B", "quadrupole_coupling_size_MHz": 0.507, "highest_NQR_line_MHz": 0.256}, "B2": {"Vzz_1e21_V_per_m2": 0.77, "asymmetry": 0.36, "isotope": "11B", "quadrupole_coupling_size_MHz": 0.759, "highest_NQR_line_MHz": 0.388}, "B3": {"Vzz_1e21_V_per_m2": -0.52, "asymmetry": 0.02, "isotope": "11B", "quadrupole_coupling_size_MHz": 0.511, "highest_NQR_line_MHz": 0.255}, "B4": {"Vzz_1e21_V_per_m2": 0.48, "asymmetry": 0.63, "isotope": "11B", "quadrupole_coupling_size_MHz": 0.47, "highest_NQR_line_MHz": 0.25}}}, "structure": {"cell": {"a": 5.935, "b": 11.52, "c": 3.623}, "sites": [["U", "4g", 0.126, 0.1494, 0], ["Re", "4g", 0.1381, 0.4062, 0], ["B", "4h", 0.027, 0.6916, 0.5], ["B", "4h", 0.1147, 0.5465, 0.5], ["B", "4h", 0.1334, 0.9672, 0.5], ["B", "4h", 0.2123, 0.8119, 0.5]], "relaxed_in": "r²SCAN", "starting_structure": "a calculated one from the Materials Project"}, "ground_state": {"method": "r²SCAN", "program": "dft", "energy_above_hull_meV_per_atom": 0, "magnetic_order": "antiferromagnetic"}, "notes_on_the_results": {"notes": ["In 10²¹ V/m², Vzz comes out as −8.45 (asymmetry 0.30) at U. That isn't given as a value, since the f shell may be partly filled, and this calculation can't be relied on for which of its orbitals are filled.", "By Löwdin's projections, Re's d orbitals hold 5.73 electrons, and dxy + dx²−y² − (dxz + dyz)/2 − dz² is +0.13, with z along the axis of Vzz. These counts move charge from anions to cations, so they compare only between sites with like neighbours, and to about 0.03 electron. A positive imbalance makes Vzz more positive, but uneven p orbitals, which aren't counted, often outweigh it.", "At B1, B2, B3 and B4, a coarser mesh of k-points may change the gradient by up to a quarter, or by 0.04 × 10²¹ V/m² where it is small.", "The remaining notes are on the crystal's structure and ground state.", "The ground state's moments on uranium are the spins alone, without the orbital moments that spin–orbit coupling brings. The real moments on uranium, and their order, may be quite different, and in many such metals they vanish."]}, "run_times": {"this_property": ["r²SCAN single point with electric field gradients, 2 runs (48 atoms, spin-polarised, 800 eV cutoff): 5.0 min (108 k-points) and 14 min (210 k-points) on 16 vCPUs (AMD EPYC).", "r²SCAN single point (48 atoms, 240 k-points, spin-polarised): 3.0 min on 16 vCPUs (AMD EPYC).", "Together these used 5.8 vCPU-hours."]}}